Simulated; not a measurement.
{"series": "The ions of TiClₙ(NH2)2, in the gas", "what_changes": "the number of Cl ligands, n", "about": "These values are gathered from the members' own records, and the series may have further members that aren't given here. A pair of members is compared in the methods that have both. The methods disagree on it if two put it in opposite orders, each by more than any stated margin, and it's otherwise too close to tell if one is within that margin. Signs are counted likewise. A percentage is null where the mean size is within the margin. Agreement between methods doesn't show that they're right.", "quantities": [{"quantity": "the vertical ionisation energy, in eV", "methods_and_checks": ["Single points in PySCF, in a triple-zeta basis with diffuse functions (quadruple zeta for CCSD(T)), on ωB97X-D3(BJ) structures, with a shared spin–orbit shift and, unless the value is vertical, zero-point energy. A member may never have been made. The check that follows covers only the members that are marked as within it. On 24 measured vertical ionisation energies of transition metals' compounds (d⁰ and d¹⁰ halides and oxides, metallocenes and two carbonyls), ωB97M-V is off by a mean of 0.22 eV (2.3%), which passes the limit of 5% that was set beforehand, as do its trends."], "members": [{"member": "Ti(NH2)2", "ωB97M-V": 6.45, "PBE0-D3(BJ)": 6.48, "r²SCAN-D4": 6.48, "B2GP-PLYP-D3(BJ)": 6.46, "CCSD(T)": 6.5}, {"member": "TiCl(NH2)2", "note": "CCSD(T) is unsure, since its triples move it by 0.63 eV for this value.", "ωB97M-V": 7.58, "PBE0-D3(BJ)": 7.43, "r²SCAN-D4": 7.14, "B2GP-PLYP-D3(BJ)": 7.19, "CCSD(T)": 7.3}, {"member": "TiCl2(NH2)2", "ωB97M-V": 9.96, "PBE0-D3(BJ)": 9.71, "r²SCAN-D4": 9.53, "B2GP-PLYP-D3(BJ)": 9.85, "CCSD(T)": 9.93}], "agreement": {"margin": 0.05, "all methods": {"on_each_member's_sign": {"agree": 3, "disagree": 0}, "on_each_pair's_order": {"agree": 3, "disagree": 0}}, "PBE0-D3(BJ) against ωB97M-V": {"on_each_member's_sign": {"agree": 3, "disagree": 0}, "on_each_pair's_order": {"agree": 3, "disagree": 0}, "mean_difference": -0.123, "mean_absolute_difference_as_percent_of_the_mean_size": 1.8, "mean_absolute_difference_in_changes_between_members_as_percent_of_their_mean_size": 8.0}, "r²SCAN-D4 against ωB97M-V": {"on_each_member's_sign": {"agree": 3, "disagree": 0}, "on_each_pair's_order": {"agree": 3, "disagree": 0}, "mean_difference": -0.28, "mean_absolute_difference_as_percent_of_the_mean_size": 3.8, "mean_absolute_difference_in_changes_between_members_as_percent_of_their_mean_size": 13.4}, "B2GP-PLYP-D3(BJ) against ωB97M-V": {"on_each_member's_sign": {"agree": 3, "disagree": 0}, "on_each_pair's_order": {"agree": 3, "disagree": 0}, "mean_difference": -0.163, "mean_absolute_difference_as_percent_of_the_mean_size": 2.1, "mean_absolute_difference_in_changes_between_members_as_percent_of_their_mean_size": 11.4}, "CCSD(T) against ωB97M-V": {"on_each_member's_sign": {"agree": 3, "disagree": 0}, "on_each_pair's_order": {"agree": 3, "disagree": 0}, "mean_difference": -0.0867, "mean_absolute_difference_as_percent_of_the_mean_size": 1.5, "mean_absolute_difference_in_changes_between_members_as_percent_of_their_mean_size": 9.4}}}, {"quantity": "the adiabatic ionisation energy, in eV", "methods_and_checks": ["Single points in PySCF, in a triple-zeta basis with diffuse functions (quadruple zeta for CCSD(T)), on ωB97X-D3(BJ) structures, with a shared spin–orbit shift and, unless the value is vertical, zero-point energy. A member may never have been made. Each ion has the lowest form that any start reached. Other isomers weren't searched for, and may lie lower. The check that follows covers only the members that are marked as within it. On 23 measured adiabatic ionisation energies of transition metals' compounds (small oxides, carbonyls, Cp compounds and three monofluorides), ωB97M-V is off by a mean of 0.22 eV (2.9%), which passes the limit of 5% that was set beforehand, as do its trends."], "members": [{"member": "Ti(NH2)2", "ωB97M-V": 6.32, "PBE0-D3(BJ)": 6.34, "r²SCAN-D4": 6.36, "B2GP-PLYP-D3(BJ)": 6.34, "CCSD(T)": 6.39}, {"member": "TiCl(NH2)2", "ωB97M-V": 7.37, "PBE0-D3(BJ)": 7.23, "r²SCAN-D4": 7.0, "B2GP-PLYP-D3(BJ)": 7.08, "CCSD(T)": 7.17}, {"member": "TiCl2(NH2)2", "note": "In the reference determinant of B2GP-PLYP-D3(BJ), TiCl2(NH2)2⁺ is a mixture of spins (⟨S²⟩ is 0.90, against 0.75 for a pure doublet), which makes B2GP-PLYP-D3(BJ) less sure.", "ωB97M-V": 9.2, "PBE0-D3(BJ)": 8.99, "r²SCAN-D4": 8.86, "B2GP-PLYP-D3(BJ)": 9.18, "CCSD(T)": 9.18}], "agreement": {"margin": 0.05, "all methods": {"on_each_member's_sign": {"agree": 3, "disagree": 0}, "on_each_pair's_order": {"agree": 3, "disagree": 0}}, "PBE0-D3(BJ) against ωB97M-V": {"on_each_member's_sign": {"agree": 3, "disagree": 0}, "on_each_pair's_order": {"agree": 3, "disagree": 0}, "mean_difference": -0.11, "mean_absolute_difference_as_percent_of_the_mean_size": 1.6, "mean_absolute_difference_in_changes_between_members_as_percent_of_their_mean_size": 8.0}, "r²SCAN-D4 against ωB97M-V": {"on_each_member's_sign": {"agree": 3, "disagree": 0}, "on_each_pair's_order": {"agree": 3, "disagree": 0}, "mean_difference": -0.223, "mean_absolute_difference_as_percent_of_the_mean_size": 3.3, "mean_absolute_difference_in_changes_between_members_as_percent_of_their_mean_size": 14.2}, "B2GP-PLYP-D3(BJ) against ωB97M-V": {"on_each_member's_sign": {"agree": 3, "disagree": 0}, "on_each_pair's_order": {"agree": 3, "disagree": 0}, "mean_difference": -0.0967, "mean_absolute_difference_as_percent_of_the_mean_size": 1.4, "mean_absolute_difference_in_changes_between_members_as_percent_of_their_mean_size": 10.8}, "CCSD(T) against ωB97M-V": {"on_each_member's_sign": {"agree": 3, "disagree": 0}, "on_each_pair's_order": {"agree": 3, "disagree": 0}, "mean_difference": -0.05, "mean_absolute_difference_as_percent_of_the_mean_size": 1.3, "mean_absolute_difference_in_changes_between_members_as_percent_of_their_mean_size": 9.4}}}, {"quantity": "the adiabatic electron affinity, in eV", "methods_and_checks": ["Single points in PySCF, in a triple-zeta basis with diffuse functions (quadruple zeta for CCSD(T)), on ωB97X-D3(BJ) structures, with a shared spin–orbit shift and, unless the value is vertical, zero-point energy. A member may never have been made. Each ion has the lowest form that any start reached. Other isomers weren't searched for, and may lie lower. The check that follows covers only the members that are marked as within it. On 36 measured adiabatic electron affinities of transition metals' compounds (mostly oxides and carbonyls, with only two halides), ωB97M-V is off by a mean of 0.20 eV (9.8%), which passes the limit of 12% that was set beforehand, as do its trends."], "members": [{"member": "Ti(NH2)2", "note": "In the reference determinant of CCSD(T), Ti(NH2)2⁻ is a mixture of spins (⟨S²⟩ is 1.18, against 0.75 for a pure doublet), which makes CCSD(T) and B2GP-PLYP-D3(BJ) less sure.", "ωB97M-V": 0.42, "PBE0-D3(BJ)": 0.32, "r²SCAN-D4": 0.27, "B2GP-PLYP-D3(BJ)": 0.3, "CCSD(T)": 0.53}, {"member": "TiCl(NH2)2", "note": "The singlet of TiCl(NH2)2⁻ lies too close to its triplet to be sure of its spin.", "ωB97M-V": 0.57, "PBE0-D3(BJ)": 0.52, "r²SCAN-D4": 0.41, "B2GP-PLYP-D3(BJ)": 0.48, "CCSD(T)": 0.48}, {"member": "TiCl2(NH2)2", "ωB97M-V": 1.76, "PBE0-D3(BJ)": 1.54, "r²SCAN-D4": 1.21, "B2GP-PLYP-D3(BJ)": 1.43, "CCSD(T)": 1.48}], "agreement": {"margin": 0.05, "all methods": {"on_each_member's_sign": {"agree": 3, "disagree": 0}, "on_each_pair's_order": {"agree": 2, "disagree": 0, "too_close_to_tell": 1}}, "PBE0-D3(BJ) against ωB97M-V": {"on_each_member's_sign": {"agree": 3, "disagree": 0}, "on_each_pair's_order": {"agree": 3, "disagree": 0}, "mean_difference": -0.123, "mean_absolute_difference_as_percent_of_the_mean_size": 13.5, "mean_absolute_difference_in_changes_between_members_as_percent_of_their_mean_size": 12.7}, "r²SCAN-D4 against ωB97M-V": {"on_each_member's_sign": {"agree": 3, "disagree": 0}, "on_each_pair's_order": {"agree": 3, "disagree": 0}, "mean_difference": -0.287, "mean_absolute_difference_as_percent_of_the_mean_size": 31.3, "mean_absolute_difference_in_changes_between_members_as_percent_of_their_mean_size": 29.9}, "B2GP-PLYP-D3(BJ) against ωB97M-V": {"on_each_member's_sign": {"agree": 3, "disagree": 0}, "on_each_pair's_order": {"agree": 3, "disagree": 0}, "mean_difference": -0.18, "mean_absolute_difference_as_percent_of_the_mean_size": 19.6, "mean_absolute_difference_in_changes_between_members_as_percent_of_their_mean_size": 17.9}, "CCSD(T) against ωB97M-V": {"on_each_member's_sign": {"agree": 3, "disagree": 0}, "on_each_pair's_order": {"agree": 2, "disagree": 0, "too_close_to_tell": 1}, "mean_difference": -0.0867, "mean_absolute_difference_as_percent_of_the_mean_size": 17.5, "mean_absolute_difference_in_changes_between_members_as_percent_of_their_mean_size": 29.1}}}, {"quantity": "the peak of the total cross section for ionisation by electrons, in Å²", "methods_and_checks": ["The binary-encounter-Bethe (BEB) model, on PySCF's Hartree–Fock orbitals with its threshold moved to DFT's ionisation energy, or on G₀W₀'s levels from ωB97X-D3(BJ). Both have core potentials beyond Ne. On 1 measured peak cross section of a transition metal's compound, BEB on Hartree–Fock's levels is off by 0.30 Å² (2.0%), but that is too few to judge."], "members": [{"member": "Ti(NH2)2", "BEB on Hartree–Fock's levels": 9.46, "BEB on G₀W₀'s levels": 10.9}, {"member": "TiCl(NH2)2", "BEB on Hartree–Fock's levels": 11.8, "BEB on G₀W₀'s levels": 13.3}, {"member": "TiCl2(NH2)2", "BEB on Hartree–Fock's levels": 14.2, "BEB on G₀W₀'s levels": 16.3}], "agreement": {"BEB on G₀W₀'s levels against BEB on Hartree–Fock's levels": {"on_each_member's_sign": {"agree": 3, "disagree": 0}, "on_each_pair's_order": {"agree": 3, "disagree": 0}, "mean_difference": 1.68, "mean_absolute_difference_as_percent_of_the_mean_size": 14.2, "mean_absolute_difference_in_changes_between_members_as_percent_of_their_mean_size": 13.9}}}, {"quantity": "the mean static electronic polarisability, in Å³", "methods_and_checks": ["ωB97M-V without its VV10 term, in PySCF, with all electrons in x2c-TZVPPall and diffuse functions. The polarisability is the electronic part alone, from the dipole in small static fields. The check that follows covers only the members that are marked as within it. On 16 measured polarisabilities (of hydrides, halides, three metallocenes and OsO4), ωB97M-V is off by a mean of 0.31 Å³ (3.6%), which passes the limit of 6% that was set beforehand, as do its trends."], "members": [{"member": "Ti(NH2)2", "ωB97M-V": 12.3}, {"member": "TiCl(NH2)2", "ωB97M-V": 10.5}, {"member": "TiCl2(NH2)2", "ωB97M-V": 12.7}]}]}